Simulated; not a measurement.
{"series": "On the (10-14) face of a dichloride of the CdCl₂ type, a metal atom takes 1 CH₃COO in exchange for the surface's halide", "what_changes": "the compound", "about": "These values are gathered from the members' own records, and the series may have further members that aren't given here. A pair of members is compared in the methods that have both. The methods disagree on it if two put it in opposite orders, each by more than any stated margin, and it's otherwise too close to tell if one is within that margin. Signs are counted likewise. A percentage is null where the mean size is within the margin. Agreement between methods doesn't show that they're right.", "quantities": [{"quantity": "the energy to take up the last ligand from its acid, in eV", "methods_and_checks": ["A model of a step in thermal atomic layer etching. Materials and reagents are varied systematically, so this pair needn't be a known or workable etch. Each value is the energy of its equation's right side less the left, so a large positive one is a very unfavourable step. What isn't in square brackets is a gas. Each gas is the one written molecule, though some would condense or form dimers, as those of Al and Ga do strongly. Plane-wave PAW DFT, with no zero-point terms. Learned potentials proposed the structures, r²SCAN+rVV10 converged them, and any other method is a single point on those. RPBE has no dispersion term, so can put a state that dispersion binds, as it does a large adsorbed molecule, far too high. This sort missed our check against the temperatures at which chlorosilanes and TiCl₄ begin to etch fluoride powders, which tests only an order. Over 17 cases, the energy of an atom's whole removal from one flat face in r²SCAN+rVV10 put 28 of 38 like pairs (74%) in the measured order, where the mark was 75% and chance gives 50%. Those cases rest on seven slabs, and no other ligand or sort of surface was tested. With two or more ligands on the atom, one search alone can miss a far lower form. "], "members": [{"member": "MgCl₂", "note": "[surface] + CH₃COOH → [Mg with 1 CH₃COO] + HCl.", "r²SCAN+rVV10": -0.26, "HSE06-D3(BJ)": -0.16, "rev-vdW-DF2": -0.19, "ωB97M-V": -0.27}, {"member": "MnCl₂", "note": "[surface] + CH₃COOH → [Mn with 1 CH₃COO] + HCl.", "r²SCAN+rVV10": 0.03, "HSE06-D3(BJ)": 0.15, "rev-vdW-DF2": 0.1, "RPBE": 0.58, "ωB97M-V": 0.04}, {"member": "NiCl₂", "note": "[surface] + CH₃COOH → [Ni with 1 CH₃COO] + HCl.", "r²SCAN+rVV10": 0.25, "HSE06-D3(BJ)": 0.38, "rev-vdW-DF2": 0.36, "RPBE": 0.63, "ωB97M-V": 0.22}]}, {"quantity": "the energy for the atom to leave with its ligands, in eV", "methods_and_checks": ["A model of a step in thermal atomic layer etching. Materials and reagents are varied systematically, so this pair needn't be a known or workable etch. Each value is the energy of its equation's right side less the left, so a large positive one is a very unfavourable step. What isn't in square brackets is a gas. Each gas is the one written molecule, though some would condense or form dimers, as those of Al and Ga do strongly. Plane-wave PAW DFT, with no zero-point terms. Learned potentials proposed the structures, r²SCAN+rVV10 converged them, and any other method is a single point on those. RPBE has no dispersion term, so can put a state that dispersion binds, as it does a large adsorbed molecule, far too high. This sort missed our check against the temperatures at which chlorosilanes and TiCl₄ begin to etch fluoride powders, which tests only an order. Over 17 cases, the energy of an atom's whole removal from one flat face in r²SCAN+rVV10 put 28 of 38 like pairs (74%) in the measured order, where the mark was 75% and chance gives 50%. Those cases rest on seven slabs, and no other ligand or sort of surface was tested. With two or more ligands on the atom, one search alone can miss a far lower form. "], "members": [{"member": "MgCl₂", "note": "[Mg with 1 CH₃COO] → [vacancy] + MgCl(CH₃COO).", "r²SCAN+rVV10": 3.36, "HSE06-D3(BJ)": 3.41, "rev-vdW-DF2": 3.0, "RPBE": 1.53, "ωB97M-V": 3.41}, {"member": "MnCl₂", "note": "[Mn with 1 CH₃COO] → [vacancy] + MnCl(CH₃COO).", "r²SCAN+rVV10": 2.94, "HSE06-D3(BJ)": 3.05, "rev-vdW-DF2": 2.41, "RPBE": 0.79, "ωB97M-V": 3.17}, {"member": "NiCl₂", "note": "[Ni with 1 CH₃COO] → [vacancy] + NiCl(CH₃COO).", "r²SCAN+rVV10": 3.31, "HSE06-D3(BJ)": 3.1, "rev-vdW-DF2": 2.71, "RPBE": 1.15, "ωB97M-V": 3.35}], "agreement": {"margin": 0.03, "all methods but RPBE": {"on_each_member's_sign": {"agree": 3, "disagree": 0}, "on_each_pair's_order": {"agree": 3, "disagree": 0}}, "all methods": {"on_each_member's_sign": {"agree": 3, "disagree": 0}, "on_each_pair's_order": {"agree": 3, "disagree": 0}}, "HSE06-D3(BJ) against r²SCAN+rVV10": {"on_each_member's_sign": {"agree": 3, "disagree": 0}, "on_each_pair's_order": {"agree": 3, "disagree": 0}, "mean_difference": -0.0167, "mean_absolute_difference_as_percent_of_the_mean_size": 3.9, "mean_absolute_difference_in_changes_between_members_as_percent_of_their_mean_size": 76.2}, "rev-vdW-DF2 against r²SCAN+rVV10": {"on_each_member's_sign": {"agree": 3, "disagree": 0}, "on_each_pair's_order": {"agree": 3, "disagree": 0}, "mean_difference": -0.497, "mean_absolute_difference_as_percent_of_the_mean_size": 15.5, "mean_absolute_difference_in_changes_between_members_as_percent_of_their_mean_size": 57.1}, "ωB97M-V against r²SCAN+rVV10": {"on_each_member's_sign": {"agree": 3, "disagree": 0}, "on_each_pair's_order": {"agree": 3, "disagree": 0}, "mean_difference": 0.107, "mean_absolute_difference_as_percent_of_the_mean_size": 3.3, "mean_absolute_difference_in_changes_between_members_as_percent_of_their_mean_size": 45.2}, "RPBE against r²SCAN+rVV10": {"on_each_member's_sign": {"agree": 3, "disagree": 0}, "on_each_pair's_order": {"agree": 3, "disagree": 0}, "mean_difference": -2.05, "mean_absolute_difference_as_percent_of_the_mean_size": 63.9, "mean_absolute_difference_in_changes_between_members_as_percent_of_their_mean_size": 78.6}}}, {"quantity": "the energy of the whole removal from this site, in eV", "methods_and_checks": ["A model of a step in thermal atomic layer etching. Materials and reagents are varied systematically, so this pair needn't be a known or workable etch. Each value is the energy of its equation's right side less the left, so a large positive one is a very unfavourable step. What isn't in square brackets is a gas. Each gas is the one written molecule, though some would condense or form dimers, as those of Al and Ga do strongly. Plane-wave PAW DFT, with no zero-point terms. Learned potentials proposed the structures, r²SCAN+rVV10 converged them, and any other method is a single point on those. RPBE has no dispersion term, so can put a state that dispersion binds, as it does a large adsorbed molecule, far too high. This sort missed our check against the temperatures at which chlorosilanes and TiCl₄ begin to etch fluoride powders, which tests only an order. Over 17 cases, the energy of an atom's whole removal from one flat face in r²SCAN+rVV10 put 28 of 38 like pairs (74%) in the measured order, where the mark was 75% and chance gives 50%. Those cases rest on seven slabs, and no other ligand or sort of surface was tested. With two or more ligands on the atom, one search alone can miss a far lower form. "], "members": [{"member": "MgCl₂", "note": "[surface] + CH₃COOH → [vacancy] + MgCl(CH₃COO) + HCl.", "r²SCAN+rVV10": 3.11, "HSE06-D3(BJ)": 3.25, "rev-vdW-DF2": 2.8, "RPBE": 1.81, "ωB97M-V": 3.14}, {"member": "MnCl₂", "note": "[surface] + CH₃COOH → [vacancy] + MnCl(CH₃COO) + HCl.", "r²SCAN+rVV10": 2.97, "HSE06-D3(BJ)": 3.21, "rev-vdW-DF2": 2.51, "RPBE": 1.37, "ωB97M-V": 3.21}, {"member": "NiCl₂", "note": "[surface] + CH₃COOH → [vacancy] + NiCl(CH₃COO) + HCl.", "r²SCAN+rVV10": 3.56, "HSE06-D3(BJ)": 3.48, "rev-vdW-DF2": 3.08, "RPBE": 1.78, "ωB97M-V": 3.57}], "agreement": {"margin": 0.03, "all methods but RPBE": {"on_each_member's_sign": {"agree": 3, "disagree": 0}, "on_each_pair's_order": {"agree": 2, "disagree": 1}}, "all methods": {"on_each_member's_sign": {"agree": 3, "disagree": 0}, "on_each_pair's_order": {"agree": 1, "disagree": 1, "too_close_to_tell": 1}}, "HSE06-D3(BJ) against r²SCAN+rVV10": {"on_each_member's_sign": {"agree": 3, "disagree": 0}, "on_each_pair's_order": {"agree": 3, "disagree": 0}, "mean_difference": 0.1, "mean_absolute_difference_as_percent_of_the_mean_size": 4.8, "mean_absolute_difference_in_changes_between_members_as_percent_of_their_mean_size": 54.2}, "rev-vdW-DF2 against r²SCAN+rVV10": {"on_each_member's_sign": {"agree": 3, "disagree": 0}, "on_each_pair's_order": {"agree": 3, "disagree": 0}, "mean_difference": -0.417, "mean_absolute_difference_as_percent_of_the_mean_size": 13.0, "mean_absolute_difference_in_changes_between_members_as_percent_of_their_mean_size": 28.8}, "ωB97M-V against r²SCAN+rVV10": {"on_each_member's_sign": {"agree": 3, "disagree": 0}, "on_each_pair's_order": {"agree": 2, "disagree": 1}, "mean_difference": 0.0933, "mean_absolute_difference_as_percent_of_the_mean_size": 2.9, "mean_absolute_difference_in_changes_between_members_as_percent_of_their_mean_size": 39.0}, "RPBE against r²SCAN+rVV10": {"on_each_member's_sign": {"agree": 3, "disagree": 0}, "on_each_pair's_order": {"agree": 2, "disagree": 0, "too_close_to_tell": 1}, "mean_difference": -1.56, "mean_absolute_difference_as_percent_of_the_mean_size": 48.5, "mean_absolute_difference_in_changes_between_members_as_percent_of_their_mean_size": 81.4}}}, {"quantity": "the energy of the whole removal from the bulk crystal, in eV", "methods_and_checks": ["A model of a step in thermal atomic layer etching. Materials and reagents are varied systematically, so this pair needn't be a known or workable etch. Each value is the energy of its equation's right side less the left, so a large positive one is a very unfavourable step. What isn't in square brackets is a gas. Each gas is the one written molecule, though some would condense or form dimers, as those of Al and Ga do strongly. Plane-wave PAW DFT, with no zero-point terms. Learned potentials proposed the structures, r²SCAN+rVV10 converged them, and any other method is a single point on those. RPBE has no dispersion term, so can put a state that dispersion binds, as it does a large adsorbed molecule, far too high. This sort missed our check against the temperatures at which chlorosilanes and TiCl₄ begin to etch fluoride powders, which tests only an order. Over 17 cases, the energy of an atom's whole removal from one flat face in r²SCAN+rVV10 put 28 of 38 like pairs (74%) in the measured order, where the mark was 75% and chance gives 50%. Those cases rest on seven slabs, and no other ligand or sort of surface was tested. With two or more ligands on the atom, one search alone can miss a far lower form. "], "members": [{"member": "MgCl₂", "note": "[Mg's share of the crystal] + CH₃COOH → MgCl(CH₃COO) + HCl.", "r²SCAN+rVV10": 2.43, "HSE06-D3(BJ)": 2.55, "rev-vdW-DF2": 2.15, "RPBE": 1.36, "ωB97M-V": 2.45}, {"member": "MnCl₂", "note": "[Mn's share of the crystal] + CH₃COOH → MnCl(CH₃COO) + HCl.", "r²SCAN+rVV10": 2.45, "HSE06-D3(BJ)": 2.6, "rev-vdW-DF2": 2.09, "RPBE": 1.16, "ωB97M-V": 2.59}, {"member": "NiCl₂", "note": "[Ni's share of the crystal] + CH₃COOH → NiCl(CH₃COO) + HCl.", "r²SCAN+rVV10": 2.75, "HSE06-D3(BJ)": 2.73, "rev-vdW-DF2": 2.36, "RPBE": 1.28, "ωB97M-V": 2.73}], "agreement": {"margin": 0.03, "all methods but RPBE": {"on_each_member's_sign": {"agree": 3, "disagree": 0}, "on_each_pair's_order": {"agree": 2, "disagree": 1}}, "all methods": {"on_each_member's_sign": {"agree": 3, "disagree": 0}, "on_each_pair's_order": {"agree": 1, "disagree": 2}}, "HSE06-D3(BJ) against r²SCAN+rVV10": {"on_each_member's_sign": {"agree": 3, "disagree": 0}, "on_each_pair's_order": {"agree": 2, "disagree": 0, "too_close_to_tell": 1}, "mean_difference": 0.0833, "mean_absolute_difference_as_percent_of_the_mean_size": 3.8, "mean_absolute_difference_in_changes_between_members_as_percent_of_their_mean_size": 53.1}, "rev-vdW-DF2 against r²SCAN+rVV10": {"on_each_member's_sign": {"agree": 3, "disagree": 0}, "on_each_pair's_order": {"agree": 2, "disagree": 0, "too_close_to_tell": 1}, "mean_difference": -0.343, "mean_absolute_difference_as_percent_of_the_mean_size": 13.5, "mean_absolute_difference_in_changes_between_members_as_percent_of_their_mean_size": 34.4}, "ωB97M-V against r²SCAN+rVV10": {"on_each_member's_sign": {"agree": 3, "disagree": 0}, "on_each_pair's_order": {"agree": 2, "disagree": 0, "too_close_to_tell": 1}, "mean_difference": 0.0467, "mean_absolute_difference_as_percent_of_the_mean_size": 2.4, "mean_absolute_difference_in_changes_between_members_as_percent_of_their_mean_size": 50.0}, "RPBE against r²SCAN+rVV10": {"on_each_member's_sign": {"agree": 3, "disagree": 0}, "on_each_pair's_order": {"agree": 1, "disagree": 1, "too_close_to_tell": 1}, "mean_difference": -1.28, "mean_absolute_difference_as_percent_of_the_mean_size": 50.2, "mean_absolute_difference_in_changes_between_members_as_percent_of_their_mean_size": 125.0}}}]}